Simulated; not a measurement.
{"formula": "Zn2V3O8", "space_group": "P6_3mc", "property": "piezoelectric response", "method": {"name": "r²SCAN+U (U = 1 eV on V), from the Berry phases and stresses of strained cells, the Born charges and the vibrations at Γ, at 0 K", "program": "dft", "known_error": "In our tests of r²SCAN on three crystals like wurtzite, d₃₃ was 2 to 20% from the measured one, and a soft crystal's coefficients, or those whose electrons' and atoms' parts largely cancel, can be much further off; none of those tests was on a magnet."}, "notes": ["The remaining notes are on the crystal's structure and ground state.", "r²SCAN+U can choose the wrong magnetic order, or give one to a crystal that really has none.", "A U can give moments to a compound with one d electron that really has none, as it does the metal SrVO₃, and VO₂, whose ions really pair."], "caution": "The crystal's structure or ground state is in some doubt; see the notes after the results.", "structure": {"cell": {"a": 5.806, "c": 9.385}, "sites": [["Zn", "2b", "1/3", "2/3", 0], ["Zn", "2b", "1/3", "2/3", 0.3998], ["V", "6c", 0.161, 0.839, 0.6813], ["O", "2a", 0, 0, 0.0689], ["O", "2b", "1/3", "2/3", 0.791], ["O", "6c", 0.1632, 0.8368, 0.2792], ["O", "6c", 0.4832, 0.5168, 0.5624]], "relaxed_in": "r²SCAN+U (U = 1 eV on V)", "starting_structure": "a calculated one from the Materials Project"}, "values": {"largest_longitudinal_e_C_per_m2": null, "largest_longitudinal_d_pC_per_N": null, "largest_shear_d_pC_per_N": null, "size_of_hydrostatic_d_pC_per_N": null, "largest_longitudinal_g_mV_m_per_N": null, "largest_thickness_coupling_k2_percent": null, "largest_shear_thickness_coupling_k2_percent": null, "largest_clamped_film_e31f_C_per_m2": null, "largest_harvesting_figure_GPa": null, "e_C_per_m2": null, "d_pC_per_N": null}, "ground_state": {"method": "r²SCAN+U", "program": "dft", "energy_above_hull_meV_per_atom": 35, "magnetic_order": "ferromagnetic", "kind_of_order_is_decided_in_this_method": false}, "notes_on_the_results": {"notes": ["No reliable coefficients were found. A vibration at Γ is imaginary, at 471i cm⁻¹, so in r²SCAN+U the crystal would distort, unless zero-point motion or heat holds it. The response to a strain is given only at a minimum. That vibration's kinetic energy is 95% O. Moving the atoms along the vibration at 471i cm⁻¹ would lower the space group to P6_3.", "The remaining notes are on the crystal's structure and ground state.", "Another structure of this formula, one from the Materials Project in space group P31c, lies 7 meV per atom below the crystal.", "The magnetic order is undecided, since the lowest states are too close to rank with confidence."]}, "run_times": {"this_property": ["r²SCAN+U finite-difference Γ-point phonons with their ground state (26 atoms, 108 k-points, spin-polarised): 14 min on 16 vCPUs (Intel Xeon).", "r²SCAN+U single point with Berry-phase polarisation, 21 runs (26 atoms, 196 k-points, spin-polarised): 15 s to 2.5 min each on 16 vCPUs, summing to 26 min.", "HSE06 single point (26 atoms, 48 k-points, spin-polarised): 2.7 min on 16 vCPUs (AMD EPYC).", "HSE06 DFPT permittivity and Born charges with their ground state (26 atoms, 48 k-points, further k-points of its own for the field's response, spin-polarised): 13 min on 32 vCPUs (Intel Xeon).", "Together these used 18 vCPU-hours."]}}